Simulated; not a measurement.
{"formula": "Ba2ZnSi2O7", "space_group": "C2/c", "property": "Seebeck coefficient against doping and temperature", "of": {"carriers": "holes"}, "method": {"name": "Boltzmann equation at a constant relaxation time, on HSE06's bands with spin–orbit coupling, as our own script fitted them to its levels and r²SCAN's", "program": "The DFT code and BoltzTraP2 26.3.1"}, "notes": ["BoltzTraP2 interpolated the bands from 115 k-points that symmetry leaves distinct, and misses further points near the edges by about 2 meV.", "Each mass is that of one parabolic band with as many holes and the same conductivity or Seebeck coefficient.", "The values without an axis are for grains of all orientations side by side. In so low a symmetry the axes are the conductivity's principal ones, which are found anew at each doping and temperature.", "While one sign of carrier conducts, the coefficient depends on how the relaxation time changes with energy, and not on its length. The second set of values has scattering in proportion to the density of states, which in doped crystals missed measurements by more, nearly always falling short, and sometimes had the wrong sign.", "Doping only moves the Fermi level in the static crystal's bands, which is crude at 10²¹ per cm³. Phonon drag and polarons are left out, and whether the crystal can be so doped or so heated isn't calculated.", "The remaining notes are on the crystal's structure and ground state.", "The gap in r²SCAN is typically 20 to 30% too narrow, by our tests."], "caution": "Some of these results are doubtful; see the notes after them.", "structure": {"cell": {"a": 8.44, "b": 10.74, "c": 8.448, "beta": 111.07}, "sites": [["Ba", "8f", 0.2263, 0.0424, 0.4738], ["Zn", "4e", 0, 0.7416, 0.25], ["Si", "8f", 0.1141, 0.2816, 0.1371], ["O", "4e", 0, 0.3333, 0.25], ["O", "8f", 0.0286, 0.3525, 0.9555], ["O", "8f", 0.1093, 0.1323, 0.1322], ["O", "8f", 0.199, 0.1573, 0.7649]], "relaxed_in": "r²SCAN", "starting_structure": "a measured one from the Crystallography Open Database"}, "values": {"net_doping_per_cm3": [1e+18, 1e+19, 1e+20, 1e+21], "seebeck_coefficient_microvolt_per_K": {"300 K": [669, 471, 277, 110], "600 K": [754, 556, 359, 168], "900 K": [794, 596, 398, 201]}, "seebeck_coefficient_with_scattering_by_density_of_states_microvolt_per_K": {"300 K": [605, 407, 214, 43], "600 K": [692, 494, 297, 108], "900 K": [743, 545, 347, 152]}, "seebeck_coefficient_by_axis_microvolt_per_K": {"best conducting": {"300 K": [682, 484, 290, 124], "600 K": [763, 564, 367, 172], "900 K": [794, 595, 397, 198]}, "second": {"300 K": [644, 446, 250, 76], "600 K": [730, 532, 335, 148], "900 K": [781, 583, 385, 192]}, "third": {"300 K": [675, 476, 280, 96], "600 K": [763, 565, 368, 183], "900 K": [829, 631, 434, 244]}}, "conductivity_over_relaxation_time_1e18_per_ohm_m_s": {"300 K": [0.0094, 0.094, 0.93, 7.8], "600 K": [0.0065, 0.065, 0.64, 5.5], "900 K": [0.0045, 0.045, 0.44, 4.0]}, "conductivity_over_relaxation_time_by_axis_1e18_per_ohm_m_s": {"best conducting": {"300 K": [0.017, 0.17, 1.7, 15], "600 K": [0.013, 0.13, 1.3, 11], "900 K": [0.009, 0.09, 0.89, 8.0]}, "second": {"300 K": [0.009, 0.09, 0.86, 5.7], "600 K": [0.005, 0.049, 0.48, 3.8], "900 K": [0.0031, 0.031, 0.31, 2.7]}, "third": {"300 K": [0.0025, 0.025, 0.24, 2.0], "600 K": [0.0017, 0.017, 0.17, 1.5], "900 K": [0.0013, 0.013, 0.13, 1.2]}}, "fermi_level_below_the_valence_band_top_eV": {"300 K": [-0.14, -0.08, -0.01, 0.07], "600 K": [-0.34, -0.22, -0.1, 0.03], "900 K": [-0.57, -0.39, -0.21, -0.02]}, "conductivity_mass_in_electron_masses": {"300 K": [3.0, 3.0, 3.0, 3.6], "600 K": [4.4, 4.4, 4.4, 5.1], "900 K": [6.3, 6.3, 6.4, 7.1]}, "seebeck_mass_in_electron_masses": {"300 K": [3.9, 3.9, 3.9, 4.0], "600 K": [3.8, 3.8, 3.8, 3.6], "900 K": [3.4, 3.4, 3.4, 3.2]}, "highest_power_factor_over_relaxation_time_1e10_W_per_m_K2_s": {"300 K": 10, "600 K": 16, "900 K": 16}, "doping_at_that_power_factor_per_cm3": {"300 K": 5e+20, "600 K": 8e+20, "900 K": 1e+21}, "seebeck_coefficient_at_that_power_factor_microvolt_per_K": {"300 K": 150, "600 K": 183, "900 K": 201}, "gap_of_these_bands_eV": 5.91}, "ground_state": {"method": "r²SCAN", "program": "dft", "energy_above_hull_meV_per_atom": 0, "magnetic_order": "none"}, "notes_on_the_results": {"notes": ["The bands are r²SCAN's, corrected by a fit to HSE06's own levels at 38 k-points. Near the edges the fit misses a point that is left out of it by about 5 meV, on average.", "The bands have a gap of 5.91 eV, against a gap of 4.77 eV in r²SCAN with spin–orbit coupling.", "Within 0.3 eV of their top, the valence bands have maxima at the zone-boundary point k = (0, 1, 0) (one valley), at the zone-boundary point k = (0.5, 0.5, −0.5) (2 valleys, 0.12 eV lower) and at the zone-boundary point k = (0, 1, 0) (one valley, 0.23 eV lower). Here k is in the reciprocal axes of the conventional cell. Valleys with a barrier of under 15 meV between them count as one.", "The highest power factor is sought among the dopings of 10¹⁷ to 10²¹ per cm³ that give the coefficient the carriers' own sign, and leave the Fermi level within 0.5 eV of the gap. At 900 K it is still rising at one of those limits."], "on_the_method": {"known_error": "In our only tests with gaps over 1 eV in r²SCAN, on three oxides and TiCoSb, whose gaps reach 2.2 eV, it fell short of all 14 measured coefficients, typically by a third."}}, "run_times": {"this_property": ["r²SCAN+SOC single point with band energies, 5 runs (24 atoms, 30 k-points): from 18 s (bands at 4 k-points) to 68 s (bands at 84 k-points) on 16 vCPUs (AMD EPYC), summing to 3.4 min.", "Gaussian-process model of a hybrid's correction to the bands, 3 runs: 2 to 3 s each on 4 vCPUs (AMD EPYC), summing to 7 s.", "HSE06+SOC single point with band energies, 4 runs (24 atoms, 18 k-points, light settings): from 2.0 min to 2.4 min (both of those: bands at 9 k-points) on 32 vCPUs (AMD EPYC), summing to 8.6 min.", "BoltzTraP2, band interpolation and Boltzmann transport (24 atoms, 19 bands, 115 irreducible k-points): 10 s on 4 vCPUs (AMD EPYC).", "BoltzTraP2, band interpolation and search for valleys (24 atoms, 19 bands, 115 irreducible k-points): 4 s on 4 vCPUs (AMD EPYC).", "Together these used 5.5 vCPU-hours."]}}